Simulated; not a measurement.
{"formula": "Y2ScCu", "space_group": "P4mm", "property": "plasma frequency and Fermi velocity", "method": {"name": "r²SCAN", "program": "The DFT code and BoltzTraP2 26.3.1", "known_error": "In our tests on 28 metals, its plasma frequencies missed the measured ones by 13% in the median and were mostly too high, most of all in the magnets Fe and FeSn, at 1.7 and 2.6 times the measured."}, "notes": ["BoltzTraP2 interpolated the bands from 480 irreducible k-points. The sums over the Fermi surface are at 300 K, without spin–orbit coupling. The plasma frequency is Drude's, unscreened. All electrons are taken to have one mean free path λ, which isn't calculated. Correlations that make electrons heavier are left out.", "These are the figures of the magnetic order that is given, and can change much with that order.", "The remaining notes are on the crystal's structure and ground state.", "r²SCAN can give a metal moments that are too large, or that the real one lacks, and can choose the wrong order."], "caution": "The crystal's structure or ground state is in some doubt; see the notes after the results.", "values": {"plasma_frequency_eV": 2.91, "rms_fermi_velocity_1e5_m_per_s": 3.03, "resistivity_times_mean_free_path_1e-16_ohm_m2": 18.7, "lowest_plasma_frequency_eV": 1.84, "highest_plasma_frequency_eV": 3.32, "resistivity_times_mean_free_path_along_best_axis_1e-16_ohm_m2": 14.7, "resistivity_times_mean_free_path_along_worst_axis_1e-16_ohm_m2": 42.0, "spin_polarisation_of_current_percent": -10}, "structure": {"cell": {"a": 3.433, "c": 8.528}, "sites": [["Y", "1a", 0, 0, 0], ["Y", "1b", 0.5, 0.5, 0.3399], ["Sc", "1a", 0, 0, 0.6241], ["Cu", "1b", 0.5, 0.5, 0.7859]], "relaxed_in": "r²SCAN", "starting_structure": "a calculated one from the Alexandria database"}, "ground_state": {"method": "r²SCAN", "program": "dft", "energy_above_hull_meV_per_atom": 83, "magnetic_order": "ferromagnetic", "kind_of_order_is_decided_in_this_method": false}, "notes_on_the_results": {"notes": ["The plasma frequency is 3.32 eV in the ab plane and 1.84 along c, with a root mean square of 2.91.", "The resistivity times λ is 14.7 × 10⁻¹⁶ Ω m² in the ab plane and 42.0 along c, with a harmonic mean of 18.7.", "The mean plasma frequency is 1.95 eV for the majority spin and 2.16 eV for the minority spin, which add in squares. In these sums the two spins have 0.37 and 0.52 states per eV and atom, with root-mean-square velocities of 3.16 and 2.93 × 10⁵ m/s. With one relaxation time, the current's spin polarisation is 10%, in favour of the minority spin.", "The remaining notes are on the crystal's structure and ground state.", "The magnetic order is undecided, since the lowest states are too close to rank with confidence."]}, "run_times": {"this_property": ["r²SCAN single point with band energies, 5 runs (4 atoms, 2,304 k-points, spin-polarised): from 29 s (bands at 192 k-points) to 40 s (bands at 320 k-points) on 16 vCPUs (Intel Xeon), summing to 2.9 min.", "BoltzTraP2, band interpolation and Boltzmann transport, 3 runs (4 atoms, 9 bands): from 7 s (84 irreducible k-points) to 9 s (480 irreducible k-points) on 4 vCPUs (AMD EPYC), summing to 23 s.", "Together these used 48 vCPU-minutes."]}}